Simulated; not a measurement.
{"formula": "Zr3Ti3SiAs2", "space_group": "P-62m", "property": "electric field gradients and quadrupole couplings", "method": {"name": "r²SCAN", "program": "dft", "known_error": "In our tests on 74 crystals, 83 quadrupole couplings of various elements lay typically 10% from the measured ones, and within 25% four times in five, though small ones can be far off."}, "notes": ["The gradients are for atoms at rest. Vzz is the tensor's principal value of largest size. A coupling is the size of eQVzz/h, for the isotope's tabulated quadrupole moment Q (Stone, IAEA, INDC(NDS)-0833, 2021)."], "caution": "Some of these results are doubtful; see the notes after them.", "structure": {"cell": {"a": 6.959, "c": 3.779}, "sites": [["Zr", "3f", 0.4066, 0, 0], ["Ti", "3g", 0.7584, 0, 0.5], ["Si", "1a", 0, 0, 0], ["As", "2d", "1/3", "2/3", 0.5]], "relaxed_in": "r²SCAN", "starting_structure": "a guess, made by putting other elements into another crystal's structure, and relaxing or resizing it with learned potentials"}, "values": {"sites": {"Zr": {"Vzz_1e21_V_per_m2": -6.96, "asymmetry": 0.12, "isotope": "91Zr", "quadrupole_coupling_size_MHz": 29.6, "highest_NQR_line_MHz": 8.86}, "Ti": {"Vzz_1e21_V_per_m2": 0.59, "asymmetry": 0.63, "isotope": "49Ti", "quadrupole_coupling_size_MHz": 3.52, "highest_NQR_line_MHz": 0.723}, "Si": {"Vzz_1e21_V_per_m2": -2.05, "asymmetry": 0.0}, "As": {"Vzz_1e21_V_per_m2": -0.62, "asymmetry": 0.0, "Vzz_axis": "along c", "isotope": "75As", "quadrupole_coupling_size_MHz": 4.68, "highest_NQR_line_MHz": 2.34}}}, "ground_state": {"method": "r²SCAN", "program": "dft", "energy_above_hull_meV_per_atom": 0, "magnetic_order": "none"}, "notes_on_the_results": {"notes": ["By Löwdin's projections, As's p orbital along the axis of Vzz holds 1.31 electrons, and the two across it 1.32 each on average. These counts move charge from anions to cations, so they compare only between sites with like neighbours, and to about 0.03 electron. In our tests an imbalance of under 0.2 electron followed the gradient poorly.", "At Zr, Ti and Si, a coarser mesh of k-points may change the gradient by up to a quarter, or by 0.04 × 10²¹ V/m² where it is small."]}, "run_times": {"this_property": ["r²SCAN single point with electric field gradients (9 atoms, 3,168 k-points): 18 s on 16 vCPUs (AMD EPYC).", "r²SCAN single point with electric field gradients (9 atoms, 1,377 k-points): 35 s on 4 vCPUs (AMD EPYC).", "r²SCAN single point (9 atoms, 637 k-points): 26 s on 4 vCPUs (AMD EPYC).", "Together these used 8.9 vCPU-minutes."]}}